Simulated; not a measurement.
{"formula": "C2H9N4NaO3S", "space_group": "P-1", "property": "relaxed structure and formation energy", "method": {"name": "r²SCAN+rVV10", "program": "dft", "known_error": "On molecular and organic crystals with hydrogen in our tests, none with a Hubbard U, it put 14 formation energies 0.1 eV per atom below their measured enthalpies, and made volumes 5% too small, on average. Its competing phases and elements may have used any of our builds. Put on one zero, their energies agreed within 0.13 meV per atom in nine of ten, but about one magnetic run in fifty ended in another state."}, "notes": ["The hull is built from a list of measured and predicted phases of these elements, in the same method. Most of those were relaxed by a learned potential and then loosely by DFT, which in a few left the potential's cell as it was.", "The formation energy leaves out zero-point energy, which matters with so much hydrogen.", "An organic compound can lie far above the hull and still keep, since its bonds change only over high barriers.", "The groups are judged by their atoms' distances, and leave out bonds to metals.", "A label such as C1 counts that element's sites, in the structure's order.", "The formation energy is relative to bcc Na, graphite, O₂ molecules, N₂ molecules, H₂ molecules and orthorhombic S₈.", "Our list of phases has no other structure of this formula, so none was compared.", "The gap in r²SCAN+rVV10 is typically 20 to 30% too narrow, by our tests."], "structure": {"cell": {"a": 6.281, "b": 6.847, "c": 9.462, "alpha": 104.78, "beta": 95.85, "gamma": 97.24}, "sites": [["Na", "2i", 0.2335, 0.3918, 0.0243], ["C", "2i", 0.2591, 0.6594, 0.5324], ["C", "2i", 0.3096, 0.0354, 0.6666], ["O", "2i", 0.1056, 0.2652, 0.2092], ["O", "2i", 0.1254, 0.7196, 0.114], ["O", "2i", 0.4021, 0.5498, 0.857], ["N", "2i", 0.218, 0.9423, 0.4253], ["N", "2i", 0.2388, 0.139, 0.4722], ["N", "2i", 0.2626, 0.8742, 0.5442], ["N", "2i", 0.2952, 0.203, 0.6191], ["H", "2i", -0.0311, 0.1713, 0.1764], ["H", "2i", 0.1314, 0.7794, 0.2198], ["H", "2i", 0.1419, 0.6101, 0.5987], ["H", "2i", 0.1698, 0.2273, 0.2945], ["H", "2i", 0.2143, 0.5755, 0.4167], ["H", "2i", 0.2494, 0.8015, 0.0922], ["H", "2i", 0.3617, 0.4444, 0.7622], ["H", "2i", 0.3825, 0.6801, 0.8378], ["H", "2i", 0.4198, 0.6354, 0.573], ["S", "2i", 0.371, 0.0199, 0.8425]], "relaxed_in": "r²SCAN+rVV10", "before_relaxation": {"source": "a measured one from the Crystallography Open Database", "space_group": "P-1", "cell": {"a": 6.442, "b": 7.007, "c": 9.771, "alpha": 105.52, "beta": 97.1, "gamma": 96.59}, "sites": [["Na", "2i", 0.2355, 0.385, 0.0196], ["C", "2i", 0.2541, 0.6699, 0.5226], ["C", "2i", 0.3068, 0.0364, 0.6638], ["O", "2i", 0.1157, 0.2501, 0.1949], ["O", "2i", 0.1309, 0.7136, 0.1165], ["O", "2i", 0.4009, 0.5512, 0.8599], ["N", "2i", 0.2217, 0.9559, 0.4278], ["N", "2i", 0.2421, 0.148, 0.4789], ["N", "2i", 0.2621, 0.8831, 0.5412], ["N", "2i", 0.2949, 0.2042, 0.6244], ["H", "2i", 0.004, 0.172, 0.174], ["H", "2i", 0.131, 0.763, 0.2019], ["H", "2i", 0.1552, 0.6269, 0.5782], ["H", "2i", 0.175, 0.223, 0.264], ["H", "2i", 0.2098, 0.5982, 0.4227], ["H", "2i", 0.227, 0.782, 0.097], ["H", "2i", 0.367, 0.458, 0.7855], ["H", "2i", 0.381, 0.657, 0.843], ["H", "2i", 0.3921, 0.6433, 0.5544], ["S", "2i", 0.3657, 0.0141, 0.8341]]}}, "values": {"formation_energy_eV_per_atom": -0.549, "energy_above_hull_meV_per_atom": 165, "cohesive_energy_eV_per_atom": 3.97, "band_gap_eV": 3.66, "gap_is_direct": false, "least_direct_gap_eV": 3.68, "density_g_per_cm3": 1.65, "volume_Å3_per_atom": 9.66, "magnetic_order": "none", "covalent_groups_of_non_metals_per_formula_unit": {"C2H3N4S": 1, "H2O": 3}, "dimensions_of_bonding": 1, "is_polar": false, "nearest_neighbours_Å": {"O–H": 0.97, "C–H": 1.09, "N–N": 1.29, "C–N": 1.34, "C–S": 1.7, "Na–O": 2.31}, "neighbours": {"Na": "5 O at 2.31 to 2.42 Å and 1 S at 2.97 Å [NaO₅S octahedron, angles 82 to 102°]", "C1": "3 H at 1.09 Å and 1 N at 1.44 Å", "C2": "2 N at 1.34 and 1.36 Å (106° apart) and 1 S at 1.70 Å", "O1": "2 H at 0.97 and 0.98 Å (104° apart) and 1 Na at 2.31 Å", "O2 and O3": "2 H at 0.97 to 0.98 Å (102 to 107° apart) and 2 Na at 2.38 to 2.42 Å (Na–O–Na 93 to 98°)", "N1 and N2": "2 N at 1.29 to 1.34 Å (107 to 111° apart)", "N3": "1 N at 1.34 Å and 2 C at 1.36 and 1.44 Å", "N4": "1 N at 1.34 Å and 1 C at 1.34 Å (N–N–C 107°)", "H1, H6 and H8": "1 O at 0.97 to 0.98 Å, facing 1 S at 2.32 to 2.48 Å (O–H···S 151 to 168°)", "H2, H4 and H7": "1 O at 0.97 to 0.98 Å, facing 1 N at 1.82 to 1.96 Å (O–H···N 164 to 169°)", "H3, H5 and H9": "1 C at 1.09 Å", "S": "1 C at 1.70 Å and 1 Na at 2.97 Å"}, "shortest_distances_of_other_pairs_Å": {"Na–Na": 3.49}, "lowest_mixture_of_other_formulas": [{"formula": "NH4CH2O2N", "space_group": "Ibam", "share_of_atoms": 0.481, "formation_energy_eV_per_atom": -0.731, "structure_is_from": "the Materials Project"}, {"formula": "NaCON", "space_group": "R-3c", "share_of_atoms": 0.15, "formation_energy_eV_per_atom": -1.156, "structure_is_from": "our own calculations"}, {"formula": "(NH4)2S", "space_group": "Fm-3m", "share_of_atoms": 0.138, "formation_energy_eV_per_atom": -0.377, "structure_is_from": "OQMD"}, {"formula": "C3H6N6", "space_group": "P2_1/c", "share_of_atoms": 0.094, "formation_energy_eV_per_atom": -0.23}, {"formula": "(NH4)2S5", "space_group": "P2_1/c", "share_of_atoms": 0.094, "formation_energy_eV_per_atom": -0.3, "structure_is_from": "the Materials Project"}, {"formula": "Na2SO4", "space_group": "Fddd", "share_of_atoms": 0.044, "formation_energy_eV_per_atom": -2.009, "structure_is_from": "the Materials Project"}], "energy_above_that_mixture_meV_per_atom": 165}, "measured": ["Measured at an unlisted temperature: a = 6.442 Å, b = 7.007 Å, c = 9.771 Å, α = 105.52°, β = 97.10° and γ = 96.59° (Acta Crystallographica E, 2007; COD 2213627). The relaxed volume is 7.2% smaller. In the measured cell, the relaxed fractional coordinates put every atom but H within 0.18 Å of its measured place, and every H within 0.30 Å. A measured place of H is often rough, above all where it was found with X-rays, which hardly see H and put it too near the atom that it is bonded to.", "Measured: volume 10.42 Å³/atom (296 K, diffraction)."], "notes_on_the_results": {"notes": ["DFT reaches this structure both by itself and after a learned potential has taken the relaxation's first steps. No distortion of lower symmetry was looked for, except any that an order of spins or orbitals brings, so the crystal may be unstable against one.", "Its volume ends 7% smaller than in the measured structure from which it began. The calculation leaves out thermal and zero-point expansion.", "Through its 5 O and 1 S, Na shares edges with 2 Na. That count leaves out C and N.", "The strongest bonds, judged by their lengths, form chains, and the shortest contact between those is N–H at 1.95 Å. Between atoms other than H it is O–N at 2.91 Å.", "The relaxed crystal is itself among the listed phases, and the Materials Project or the COD lists a sample in its space group.", "No moments survive from a start with parallel spins.", "The band gap is indirect, from the zone-boundary point k = (0, 0.5, 0) to the zone-boundary point k = (0, 0, 0.5). The least direct gap lies at a point near k = (−0.08, 0.14, 0.25). Here k is in the reciprocal axes of the conventional cell."]}, "run_times": {"relaxation_and_ground_state": ["The learned potential PET-MAD, first guess at the structure, which DFT may not use (40 atoms): 24 s on 4 vCPUs (AMD EPYC).", "r²SCAN+rVV10 single point, 2 runs (40 atoms, spin-polarised): 12 s (30 k-points) and 12 s (24 k-points) on 16 vCPUs (AMD EPYC).", "r²SCAN+rVV10 relaxation, 4 runs (40 atoms): from 18 s (18 k-points, 9 steps) to 24 s (30 k-points, 12 steps) on 16 vCPUs (AMD EPYC), summing to 80 s.", "r²SCAN+rVV10 single point with band energies, 3 runs (40 atoms, 30 k-points): from 11 s (bands at 60 k-points) to 14 s (bands at 105 k-points) on 16 vCPUs, summing to 37 s.", "Together these used 39 vCPU-minutes."]}}